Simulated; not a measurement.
{"formula": "NaLuCl4", "space_group": "Pbcn", "property": "electronic permittivity and Born charges", "method": {"name": "HSE06 perturbation theory, with the ions held, on the structure from r²SCAN+rVV10", "program": "dft", "known_error": "In our tests of HSE06 on 19 crystals without moments, the electronic permittivity was typically 2% from the measured one, and at worst 35% too low."}, "notes": ["The indices and the reflectance, at normal incidence, hold well below the gap and above the vibrations, and the polarisability is by Clausius and Mossotti's relation. A single permittivity is a mean over directions, and the single index and the reflectance follow from the mean electronic permittivity. The principal indices are listed lowest first, and the birefringence is their spread.", "Tensors have x along a and y in the plane of a and b, and a Born tensor is that of the atom at its site's listed position, with a row for each direction of the field. An element's sites are numbered in the structure's order.", "The structure's stability wasn't tested in HSE06.", "The remaining notes are on the crystal's structure and ground state.", "The gap of a halide in r²SCAN+rVV10 is typically 25 to 35% too narrow, by our tests."], "structure": {"cell": {"a": 6.1, "b": 15.686, "c": 6.531}, "sites": [["Na", "4c", 0, 0.181, 0.25], ["Lu", "4c", 0, 0.4271, 0.25], ["Cl", "8d", 0.2371, 0.4495, 0.5766], ["Cl", "8d", 0.2437, 0.3162, 0.0969]], "relaxed_in": "r²SCAN+rVV10", "starting_structure": "a calculated one from the Materials Project"}, "values": {"electronic_permittivity": 2.71, "refractive_index": 1.65, "principal_refractive_indices": [1.624, 1.65, 1.663], "birefringence": 0.038, "reflectance_below_the_gap": 0.06, "electronic_polarisability_Å3_per_formula_unit": 13.5, "electronic_permittivity_tensor": [[2.64, 0, 0], [0, 2.72, 0], [0, 0, 2.76]], "born_charges_e": [{"site": "Na", "mean": 1.2, "tensor": [[1.16, 0, 0.09], [0, 1.28, 0], [0.06, 0, 1.15]]}, {"site": "Lu", "mean": 3.28, "tensor": [[2.87, 0, -0.16], [0, 3.34, 0], [-0.17, 0, 3.61]]}, {"site": "Cl1", "mean": -1.13, "tensor": [[-0.97, 0.31, -0.22], [0.27, -1.0, -0.32], [-0.22, -0.38, -1.43]]}, {"site": "Cl2", "mean": -1.1, "tensor": [[-1.05, 0.39, 0.38], [0.37, -1.31, -0.28], [0.39, -0.25, -0.95]]}]}, "ground_state": {"method": "r²SCAN+rVV10", "program": "dft", "energy_above_hull_meV_per_atom": 0, "magnetic_order": "none"}, "run_times": {"this_property": ["HSE06 single point (24 atoms, 9 k-points): 24 s on 16 vCPUs (AMD EPYC).", "HSE06 DFPT permittivity and Born charges with their ground state (24 atoms, 9 k-points, further k-points of its own for the field's response): 75 s on 32 vCPUs (AMD EPYC).", "Together these used 46 vCPU-minutes."]}}